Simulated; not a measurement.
{"material": "amorphous Hf₀.₇In₀.₃O₁.₈₅ on 4H-SiC", "family": "amorphous insulators on GaN and silicon carbide", "design": {"channel": "4H-SiC", "host": "Hf", "guest": "In", "share": 0.3, "nitrogen": 0}, "what": "one periodic stack of amorphous Hf₀.₇In₀.₃O₁.₈₅ and 4H-SiC(0001), with two interfaces", "formula": "Hf24In10C120H24O75Si120", "method": "Quenched from the melt with the learned potential PET-MAD, and partly relaxed in r²SCAN with the channel's inner planes held. The barriers use this stack's line-up, HSE06 edges for the channel, and dielectric-dependent PBE0 edges for the vibrating glass. The channel is two mirrored halves, whose backs are capped with hydrogen and face each other across a gap.", "check_against_measurements": {"summary": "Barriers for holes were compared with 18 photoemission values from three groups, mostly of simple oxides on GaN. A change of insulator within one group's values was 0.63 eV off, against 1.03 eV for predicting no change, but among the metal oxides alone it was hardly better than predicting no change. Barriers for electrons failed the same check (1.6 eV off, no better than no change), and oxynitrides, the interface's own dipole and the other properties are unchecked.", "properties": {"barrier for holes": {"bar": "missed, with an error in a change of 0.63 eV, where 0.5 was allowed and predicting no change gives 1.03", "least_change_taken_as_resolved": "0.65 eV"}}, "failed": {"barrier for electrons": "an error in a change of 1.63 eV, against a bar of 0.50 and 1.60 for predicting no change"}}, "known_limit": "Against 12 measured cases on GaN and SiC, ten of this method's conduction edges were within about 0.8 eV, as often high as low. MgO's was about 3 eV too low, and that of an oxide of Al and Ti 1.5 eV too high. So a change in the barrier for electrons between insulators was no better than predicting none.", "caveats": ["By our own rule, a cell is partly crystallised if its cations' strongest Bragg peak is over half a perfect crystal's. Glassy ones have 0.15 to 0.4 of it, and some lie between.", "The hybrid's gaps of these glasses can miss those of real films by about 2 eV either way. Silica's is 9.9 eV against a measured 8.9 (Afanas'ev and Stesmans, 2000), and MgO's barriers on GaN are 2.3 eV for holes and 0.1 for electrons, against a measured 1.2 and 2.8 (Supardan and colleagues, 2019)."], "against_photoemission": "This very pair wasn't compared. In the check's HfO₂ on 4H-SiC, the insulator's conduction edge over the channel's valence edge is 0.23 eV above one group's measured value, and the barrier for holes is 0.57 eV above one group's measured value. This design may miss by another amount.", "quench_ps": 13.8, "partly_crystallised": false, "strongest_bragg_peak_of_the_cations": 0.291, "barriers_ev": {"electrons": -0.568, "holes": 2.308}, "r2scan_gap_at_one_k_point_ev": 2.284, "largest_force_left_ev_angstrom": 0.12, "structure_from_learned_potential": {"lattice_angstrom": [[9.228, 5.328, 0.0], [-9.228, 5.328, 0.0], [0.0, 0.0, 43.825]], "sites_fractional": [["Si", 0.9981, 0.5004, 0.6251], ["Si", 0.1681, 0.837, 0.6245], ["Si", 0.9988, 0.9989, 0.6261], ["Si", 0.1653, 0.3346, 0.6264], ["Si", 0.3307, 0.6679, 0.6255], ["Si", 0.3323, 0.1689, 0.6255], ["Si", 0.4974, 0.5016, 0.6253], ["Si", 0.6669, 0.8345, 0.6259], ["Si", 0.5014, 0.0023, 0.6246], ["Si", 0.6646, 0.3343, 0.6256], ["Si", 0.8292, 0.6632, 0.625], ["Si", 0.8325, 0.1673, 0.6249], ["C", 0.1654, 0.6679, 0.6111], ["C", 0.3349, 0.0028, 0.6108], ["C", 0.1645, 0.1666, 0.6116], ["C", 0.332, 0.5017, 0.6113], ["C", 0.5, 0.834, 0.6115], ["C", 0.4989, 0.336, 0.6111], ["C", 0.6647, 0.6676, 0.611], ["C", 0.8324, 0.9999, 0.6114], ["C", 0.6666, 0.1686, 0.6109], ["C", 0.8314, 0.4993, 0.6108], ["C", 0.9981, 0.8318, 0.6113], ["C", 0.9985, 0.3339, 0.6111], ["Si", 0.1664, 0.6667, 0.5679], ["Si", 0.3337, 0.0006, 0.5678], ["Si", 0.166, 0.1666, 0.5684], ["Si", 0.333, 0.5001, 0.5681], ["Si", 0.5001, 0.8333, 0.5681], ["Si", 0.4997, 0.334, 0.568], ["Si", 0.6662, 0.6669, 0.5679], ["Si", 0.8332, 0.9999, 0.5681], ["Si", 0.6667, 0.1672, 0.5678], ["Si", 0.8329, 0.4998, 0.5679], ["Si", 0.9995, 0.833, 0.5681], ["Si", 0.9998, 0.3333, 0.5681], ["C", 0.1667, 0.5, 0.5536], ["C", 0.3333, 0.8333, 0.5536], ["C", 0.1667, 1.0, 0.5536], ["C", 0.3333, 0.3333, 0.5536], ["C", 0.5, 0.6667, 0.5536], ["C", 0.5, 0.1667, 0.5536], ["C", 0.6667, 0.5, 0.5536], ["C", 0.8333, 0.8333, 0.5536], ["C", 0.6667, 1.0, 0.5536], ["C", 0.8333, 0.3333, 0.5536], ["C", 0.0, 0.6667, 0.5536], ["C", 0.0, 0.1667, 0.5536], ["Si", 0.1667, 0.5, 0.5104], ["Si", 0.3333, 0.8333, 0.5104], ["Si", 0.1667, 1.0, 0.5104], ["Si", 0.3333, 0.3333, 0.5104], ["Si", 0.5, 0.6667, 0.5104], ["Si", 0.5, 0.1667, 0.5104], ["Si", 0.6667, 0.5, 0.5104], ["Si", 0.8333, 0.8333, 0.5104], ["Si", 0.6667, 1.0, 0.5104], ["Si", 0.8333, 0.3333, 0.5104], ["Si", 0.0, 0.6667, 0.5104], ["Si", 0.0, 0.1667, 0.5104], ["C", 0.1667, 0.6667, 0.496], ["C", 0.3333, 0.0, 0.496], ["C", 0.1667, 0.1667, 0.496], ["C", 0.3333, 0.5, 0.496], ["C", 0.5, 0.8333, 0.496], ["C", 0.5, 0.3333, 0.496], ["C", 0.6667, 0.6667, 0.496], ["C", 0.8333, 0.0, 0.496], ["C", 0.6667, 0.1667, 0.496], ["C", 0.8333, 0.5, 0.496], ["C", 0.0, 0.8333, 0.496], ["C", 0.0, 0.3333, 0.496], ["Si", 0.1667, 0.6667, 0.4529], ["Si", 0.3333, 0.0, 0.4529], ["Si", 0.1667, 0.1667, 0.4529], ["Si", 0.3333, 0.5, 0.4529], ["Si", 0.5, 0.8333, 0.4529], ["Si", 0.5, 0.3333, 0.4529], ["Si", 0.6667, 0.6667, 0.4529], ["Si", 0.8333, 0.0, 0.4529], ["Si", 0.6667, 0.1667, 0.4529], ["Si", 0.8333, 0.5, 0.4529], ["Si", 0.0, 0.8333, 0.4529], ["Si", 0.0, 0.3333, 0.4529], ["C", 1.0, 0.5, 0.4387], ["C", 0.1667, 0.8333, 0.4387], ["C", 0.0, 0.0, 0.4387], ["C", 0.1667, 0.3333, 0.4387], ["C", 0.3333, 0.6667, 0.4387], ["C", 0.3333, 0.1667, 0.4387], ["C", 0.5, 0.5, 0.4387], ["C", 0.6667, 0.8333, 0.4387], ["C", 0.5, 1.0, 0.4387], ["C", 0.6667, 0.3333, 0.4387], ["C", 0.8333, 0.6667, 0.4387], ["C", 0.8333, 0.1667, 0.4387], ["Si", 1.0, 0.5, 0.3955], ["Si", 0.1667, 0.8333, 0.3955], ["Si", 0.0, 0.0, 0.3955], ["Si", 0.1667, 0.3333, 0.3955], ["Si", 0.3333, 0.6667, 0.3955], ["Si", 0.3333, 0.1667, 0.3955], ["Si", 0.5, 0.5, 0.3955], ["Si", 0.6667, 0.8333, 0.3955], ["Si", 0.5, 1.0, 0.3955], ["Si", 0.6667, 0.3333, 0.3955], ["Si", 0.8333, 0.6667, 0.3955], ["Si", 0.8333, 0.1667, 0.3955], ["C", 0.1667, 0.6667, 0.3811], ["C", 0.3333, 0.0, 0.3811], ["C", 0.1667, 0.1667, 0.3811], ["C", 0.3333, 0.5, 0.3811], ["C", 0.5, 0.8333, 0.3811], ["C", 0.5, 0.3333, 0.3811], ["C", 0.6667, 0.6667, 0.3811], ["C", 0.8333, 0.0, 0.3811], ["C", 0.6667, 0.1667, 0.3811], ["C", 0.8333, 0.5, 0.3811], ["C", 0.0, 0.8333, 0.3811], ["C", 0.0, 0.3333, 0.3811], ["H", 0.1667, 0.6667, 0.3567], ["H", 0.3333, 0.0, 0.3567], ["H", 0.1667, 0.1667, 0.3567], ["H", 0.3333, 0.5, 0.3567], ["H", 0.5, 0.8333, 0.3567], ["H", 0.5, 0.3333, 0.3567], ["H", 0.6667, 0.6667, 0.3567], ["H", 0.8333, 0.0, 0.3567], ["H", 0.6667, 0.1667, 0.3567], ["H", 0.8333, 0.5, 0.3567], ["H", 0.0, 0.8333, 0.3567], ["H", 0.0, 0.3333, 0.3567], ["Si", 0.0021, 0.5038, 0.0009], ["Si", 0.168, 0.8343, 0.9995], ["Si", 0.005, 0.0094, 0.9994], ["Si", 0.1713, 0.3371, 0.9991], ["Si", 0.3355, 0.6713, 1.0], ["Si", 0.3367, 0.1698, 0.9997], ["Si", 0.5037, 0.5035, 0.9999], ["Si", 0.6651, 0.8367, 0.9998], ["Si", 0.5016, 0.0053, 0.0002], ["Si", 0.6676, 0.3374, 0.9991], ["Si", 0.8361, 0.675, 0.0003], ["Si", 0.8325, 0.1704, 0.0011], ["C", 0.1682, 0.6687, 0.0147], ["C", 0.334, 0.0018, 0.014], ["C", 0.171, 0.1714, 0.0143], ["C", 0.3363, 0.5044, 0.0136], ["C", 0.5012, 0.8381, 0.0145], ["C", 0.5022, 0.3362, 0.0143], ["C", 0.6678, 0.6719, 0.0145], ["C", 0.8339, 0.0025, 0.0138], ["C", 0.6665, 0.1714, 0.0146], ["C", 0.8341, 0.5042, 0.0138], ["C", 0.0037, 0.8401, 0.0138], ["C", 0.0025, 0.3362, 0.0141], ["Si", 0.167, 0.667, 0.0575], ["Si", 0.3333, 0.0001, 0.0572], ["Si", 0.1675, 0.1674, 0.0573], ["Si", 0.3338, 0.5006, 0.057], ["Si", 0.5002, 0.8341, 0.0575], ["Si", 0.5004, 0.3337, 0.0572], ["Si", 0.6667, 0.6677, 0.0574], ["Si", 0.8334, 1.0, 0.0572], ["Si", 0.6663, 0.1675, 0.0576], ["Si", 0.833, 0.5004, 0.0572], ["Si", 0.0008, 0.8348, 0.0571], ["Si", 0.0008, 0.3338, 0.0573], ["C", 0.1667, 0.5, 0.0717], ["C", 0.3333, 0.8333, 0.0717], ["C", 0.1667, 1.0, 0.0717], ["C", 0.3333, 0.3333, 0.0717], ["C", 0.5, 0.6667, 0.0717], ["C", 0.5, 0.1667, 0.0717], ["C", 0.6667, 0.5, 0.0717], ["C", 0.8333, 0.8333, 0.0717], ["C", 0.6667, 1.0, 0.0717], ["C", 0.8333, 0.3333, 0.0717], ["C", 0.0, 0.6667, 0.0717], ["C", 0.0, 0.1667, 0.0717], ["Si", 0.1667, 0.5, 0.1149], ["Si", 0.3333, 0.8333, 0.1149], ["Si", 0.1667, 1.0, 0.1149], ["Si", 0.3333, 0.3333, 0.1149], ["Si", 0.5, 0.6667, 0.1149], ["Si", 0.5, 0.1667, 0.1149], ["Si", 0.6667, 0.5, 0.1149], ["Si", 0.8333, 0.8333, 0.1149], ["Si", 0.6667, 1.0, 0.1149], ["Si", 0.8333, 0.3333, 0.1149], ["Si", 0.0, 0.6667, 0.1149], ["Si", 0.0, 0.1667, 0.1149], ["C", 0.1667, 0.6667, 0.1293], ["C", 0.3333, 0.0, 0.1293], ["C", 0.1667, 0.1667, 0.1293], ["C", 0.3333, 0.5, 0.1293], ["C", 0.5, 0.8333, 0.1293], ["C", 0.5, 0.3333, 0.1293], ["C", 0.6667, 0.6667, 0.1293], ["C", 0.8333, 0.0, 0.1293], ["C", 0.6667, 0.1667, 0.1293], ["C", 0.8333, 0.5, 0.1293], ["C", 0.0, 0.8333, 0.1293], ["C", 0.0, 0.3333, 0.1293], ["Si", 0.1667, 0.6667, 0.1724], ["Si", 0.3333, 0.0, 0.1724], ["Si", 0.1667, 0.1667, 0.1724], ["Si", 0.3333, 0.5, 0.1724], ["Si", 0.5, 0.8333, 0.1724], ["Si", 0.5, 0.3333, 0.1724], ["Si", 0.6667, 0.6667, 0.1724], ["Si", 0.8333, 0.0, 0.1724], ["Si", 0.6667, 0.1667, 0.1724], ["Si", 0.8333, 0.5, 0.1724], ["Si", 0.0, 0.8333, 0.1724], ["Si", 0.0, 0.3333, 0.1724], ["C", 1.0, 0.5, 0.1866], ["C", 0.1667, 0.8333, 0.1866], ["C", 0.0, 0.0, 0.1866], ["C", 0.1667, 0.3333, 0.1866], ["C", 0.3333, 0.6667, 0.1866], ["C", 0.3333, 0.1667, 0.1866], ["C", 0.5, 0.5, 0.1866], ["C", 0.6667, 0.8333, 0.1866], ["C", 0.5, 1.0, 0.1866], ["C", 0.6667, 0.3333, 0.1866], ["C", 0.8333, 0.6667, 0.1866], ["C", 0.8333, 0.1667, 0.1866], ["Si", 1.0, 0.5, 0.2298], ["Si", 0.1667, 0.8333, 0.2298], ["Si", 0.0, 0.0, 0.2298], ["Si", 0.1667, 0.3333, 0.2298], ["Si", 0.3333, 0.6667, 0.2298], ["Si", 0.3333, 0.1667, 0.2298], ["Si", 0.5, 0.5, 0.2298], ["Si", 0.6667, 0.8333, 0.2298], ["Si", 0.5, 1.0, 0.2298], ["Si", 0.6667, 0.3333, 0.2298], ["Si", 0.8333, 0.6667, 0.2298], ["Si", 0.8333, 0.1667, 0.2298], ["C", 0.1667, 0.6667, 0.2442], ["C", 0.3333, 0.0, 0.2442], ["C", 0.1667, 0.1667, 0.2442], ["C", 0.3333, 0.5, 0.2442], ["C", 0.5, 0.8333, 0.2442], ["C", 0.5, 0.3333, 0.2442], ["C", 0.6667, 0.6667, 0.2442], ["C", 0.8333, 0.0, 0.2442], ["C", 0.6667, 0.1667, 0.2442], ["C", 0.8333, 0.5, 0.2442], ["C", 0.0, 0.8333, 0.2442], ["C", 0.0, 0.3333, 0.2442], ["H", 0.1667, 0.6667, 0.2686], ["H", 0.3333, 0.0, 0.2686], ["H", 0.1667, 0.1667, 0.2686], ["H", 0.3333, 0.5, 0.2686], ["H", 0.5, 0.8333, 0.2686], ["H", 0.5, 0.3333, 0.2686], ["H", 0.6667, 0.6667, 0.2686], ["H", 0.8333, 0.0, 0.2686], ["H", 0.6667, 0.1667, 0.2686], ["H", 0.8333, 0.5, 0.2686], ["H", 0.0, 0.8333, 0.2686], ["H", 0.0, 0.3333, 0.2686], ["O", 0.4633, 0.3081, 0.7189], ["O", 0.343, 0.6885, 0.9627], ["O", 0.5601, 0.8525, 0.7163], ["Hf", 0.6379, 0.7771, 0.7518], ["O", 0.2275, 0.3763, 0.8926], ["O", 0.812, 0.6515, 0.6625], ["O", 0.2617, 0.8674, 0.7204], ["O", 0.1634, 0.8167, 0.9626], ["O", 0.839, 0.9416, 0.7254], ["O", 0.8835, 0.5004, 0.7935], ["In", 0.2519, 0.1983, 0.7957], ["Hf", 0.8603, 0.8227, 0.6922], ["O", 0.089, 0.5193, 0.7206], ["O", 0.12, 0.2857, 0.7307], ["In", 0.8857, 0.6134, 0.7557], ["O", 0.5384, 0.7115, 0.7932], ["Hf", 0.5624, 0.2566, 0.7514], ["Hf", 0.4741, 0.6627, 0.6914], ["O", 0.3354, 0.1738, 0.6623], ["O", 0.2476, 0.7323, 0.8465], ["O", 0.7694, 0.7106, 0.7717], ["O", 0.9638, 0.7397, 0.7161], ["Hf", 0.99, 0.8804, 0.873], ["O", 0.79, 0.7254, 0.8956], ["In", 0.1054, 0.6824, 0.693], ["Hf", 0.8746, 0.321, 0.8128], ["O", 0.6573, 0.6578, 0.7125], ["O", 0.3992, 0.5629, 0.8508], ["O", 0.5642, 0.8654, 0.8482], ["Hf", 0.0927, 0.6737, 0.9285], ["O", 0.0016, 0.5044, 0.9632], ["O", 0.3779, 0.2954, 0.8369], ["Hf", 0.481, 0.5201, 0.8099], ["O", 0.4387, 0.0023, 0.9063], ["O", 0.2968, 0.7253, 0.9043], ["In", 0.0108, 0.3358, 0.6908], ["O", 0.5448, 0.3891, 0.7872], ["O", 0.4824, 0.0537, 0.8435], ["Hf", 0.1985, 0.4827, 0.7548], ["O", 0.7869, 0.1281, 0.8348], ["Hf", 0.4711, 0.8443, 0.9335], ["O", 0.5203, 0.6029, 0.9049], ["In", 0.0758, 0.6527, 0.8159], ["O", 0.1161, 0.8247, 0.8986], ["In", 0.6597, 0.0791, 0.8739], ["O", 0.7392, 0.3501, 0.8476], ["Hf", 0.2707, 0.8757, 0.7648], ["O", 0.3313, 0.2106, 0.9053], ["O", 0.181, 0.8495, 0.6619], ["In", 0.3573, 0.038, 0.6897], ["O", 0.862, 0.5424, 0.916], ["O", 0.6947, 0.2231, 0.9084], ["Hf", 0.8795, 0.3377, 0.9313], ["O", 0.5215, 0.5067, 0.9631], ["O", 0.735, 0.4337, 0.7308], ["Hf", 0.7848, 0.5233, 0.8717], ["O", 0.7533, 0.97, 0.7781], ["O", 0.5115, 0.0079, 0.6624], ["O", 0.8283, 0.1642, 0.6625], ["O", 0.3972, 0.5925, 0.7337], ["O", 0.0449, 0.0728, 0.7829], ["Hf", 0.6798, 0.5804, 0.9324], ["Hf", 0.6087, 0.9714, 0.8077], ["Hf", 0.4195, 0.4027, 0.8798], ["O", 0.2893, 0.4097, 0.789], ["O", 0.0662, 0.8092, 0.7854], ["O", 0.998, 0.502, 0.6626], ["O", 0.0528, 0.4887, 0.904], ["O", 0.0529, 0.4525, 0.8391], ["O", 0.662, 0.1962, 0.7898], ["O", 0.1796, 0.3351, 0.9622], ["Hf", 0.4946, 0.1936, 0.9297], ["O", 0.1668, 0.3437, 0.6629], ["Hf", 0.6279, 0.7412, 0.8691], ["O", 0.196, 0.6564, 0.7753], ["Hf", 0.2974, 0.9095, 0.8695], ["O", 0.9843, 0.9779, 0.6632], ["O", 0.5005, 0.5131, 0.6637], ["Hf", 0.2063, 0.5429, 0.8718], ["O", 0.5017, 0.0099, 0.962], ["O", 0.8338, 0.6858, 0.9634], ["O", 0.3324, 0.6731, 0.6634], ["O", 0.8295, 0.8636, 0.8434], ["Hf", 0.623, 0.452, 0.694], ["Hf", 0.6685, 0.0463, 0.6959], ["O", 0.8229, 0.1723, 0.9641], ["O", 0.0082, 0.0201, 0.9037], ["Hf", 0.941, 0.1379, 0.7512], ["In", 0.8345, 0.0004, 0.9348], ["O", 0.9926, 0.3133, 0.7786], ["O", 0.6665, 0.8331, 0.6644], ["O", 0.6534, 0.9105, 0.9038], ["O", 0.8318, 0.1954, 0.721], ["O", 0.9448, 0.6793, 0.8496], ["O", 0.0119, 0.0338, 0.9622], ["O", 0.6535, 0.8424, 0.9614], ["O", 0.3549, 0.101, 0.7742], ["O", 0.6232, 0.5495, 0.8495], ["In", 0.9122, 0.8711, 0.8007], ["In", 0.5447, 0.2508, 0.8228], ["O", 0.1732, 0.9755, 0.8478], ["O", 0.9594, 0.2156, 0.916], ["O", 0.6662, 0.3338, 0.9609], ["O", 0.5908, 0.3999, 0.9033], ["O", 0.3471, 0.1702, 0.9624], ["Hf", 0.1504, 0.2112, 0.9257], ["O", 0.5458, 0.1101, 0.7192], ["O", 0.4576, 0.9099, 0.7773], ["O", 0.6598, 0.3395, 0.6628]]}, "structure_after_r2scan": {"lattice_angstrom": [[9.228, 5.328, 0.0], [-9.228, 5.328, 0.0], [0.0, 0.0, 43.825]], "sites_fractional": [["Si", 0.9981, 0.4964, 0.6253], ["Si", 0.1669, 0.834, 0.6252], ["Si", 0.9973, 0.9946, 0.6264], ["Si", 0.1649, 0.3302, 0.6262], ["Si", 0.3311, 0.6648, 0.6258], ["Si", 0.3314, 0.1649, 0.6257], ["Si", 0.4981, 0.498, 0.6253], ["Si", 0.6658, 0.8329, 0.6256], ["Si", 0.5002, 0.999, 0.6245], ["Si", 0.6649, 0.3309, 0.625], ["Si", 0.8296, 0.6601, 0.6247], ["Si", 0.8321, 0.165, 0.6243], ["C", 0.1656, 0.6654, 0.6117], ["C", 0.3336, 0.9993, 0.6109], ["C", 0.1638, 0.1629, 0.6118], ["C", 0.3323, 0.4988, 0.6117], ["C", 0.4985, 0.831, 0.6113], ["C", 0.4985, 0.3326, 0.6112], ["C", 0.6648, 0.6656, 0.6113], ["C", 0.8324, 0.9978, 0.6113], ["C", 0.6656, 0.1653, 0.6106], ["C", 0.832, 0.4964, 0.6107], ["C", 0.9978, 0.8293, 0.6113], ["C", 0.9989, 0.3313, 0.6109], ["Si", 0.1665, 0.6664, 0.5682], ["Si", 0.3333, 1.0, 0.5679], ["Si", 0.1658, 0.1657, 0.5684], ["Si", 0.3332, 0.4998, 0.5682], ["Si", 0.4996, 0.8326, 0.568], ["Si", 0.4996, 0.3333, 0.568], ["Si", 0.6662, 0.6666, 0.568], ["Si", 0.8333, 0.9994, 0.5681], ["Si", 0.6664, 0.1667, 0.5677], ["Si", 0.8332, 0.4992, 0.5678], ["Si", 0.9997, 0.8327, 0.5681], ["Si", 0.9998, 0.3329, 0.568], ["C", 0.1667, 0.5, 0.5536], ["C", 0.3333, 0.8333, 0.5536], ["C", 0.1667, 1.0, 0.5536], ["C", 0.3333, 0.3333, 0.5536], ["C", 0.5, 0.6667, 0.5536], ["C", 0.5, 0.1667, 0.5536], ["C", 0.6667, 0.5, 0.5536], ["C", 0.8333, 0.8333, 0.5536], ["C", 0.6667, 1.0, 0.5536], ["C", 0.8333, 0.3333, 0.5536], ["C", 0.0, 0.6667, 0.5536], ["C", 0.0, 0.1667, 0.5536], ["Si", 0.1667, 0.5, 0.5104], ["Si", 0.3333, 0.8333, 0.5104], ["Si", 0.1667, 1.0, 0.5104], ["Si", 0.3333, 0.3333, 0.5104], ["Si", 0.5, 0.6667, 0.5104], ["Si", 0.5, 0.1667, 0.5104], ["Si", 0.6667, 0.5, 0.5104], ["Si", 0.8333, 0.8333, 0.5104], ["Si", 0.6667, 1.0, 0.5104], ["Si", 0.8333, 0.3333, 0.5104], ["Si", 0.0, 0.6667, 0.5104], ["Si", 0.0, 0.1667, 0.5104], ["C", 0.1667, 0.6667, 0.496], ["C", 0.3333, 0.0, 0.496], ["C", 0.1667, 0.1667, 0.496], ["C", 0.3333, 0.5, 0.496], ["C", 0.5, 0.8333, 0.496], ["C", 0.5, 0.3333, 0.496], ["C", 0.6667, 0.6667, 0.496], ["C", 0.8333, 0.0, 0.496], ["C", 0.6667, 0.1667, 0.496], ["C", 0.8333, 0.5, 0.496], ["C", 0.0, 0.8333, 0.496], ["C", 0.0, 0.3333, 0.496], ["Si", 0.1667, 0.6667, 0.4529], ["Si", 0.3333, 0.0, 0.4529], ["Si", 0.1667, 0.1667, 0.4529], ["Si", 0.3333, 0.5, 0.4529], ["Si", 0.5, 0.8333, 0.4529], ["Si", 0.5, 0.3333, 0.4529], ["Si", 0.6667, 0.6667, 0.4529], ["Si", 0.8333, 0.0, 0.4529], ["Si", 0.6667, 0.1667, 0.4529], ["Si", 0.8333, 0.5, 0.4529], ["Si", 0.0, 0.8333, 0.4529], ["Si", 0.0, 0.3333, 0.4529], ["C", 1.0, 0.5, 0.4387], ["C", 0.1667, 0.8333, 0.4387], ["C", 0.0, 0.0, 0.4387], ["C", 0.1667, 0.3333, 0.4387], ["C", 0.3333, 0.6667, 0.4387], ["C", 0.3333, 0.1667, 0.4387], ["C", 0.5, 0.5, 0.4387], ["C", 0.6667, 0.8333, 0.4387], ["C", 0.5, 1.0, 0.4387], ["C", 0.6667, 0.3333, 0.4387], ["C", 0.8333, 0.6667, 0.4387], ["C", 0.8333, 0.1667, 0.4387], ["Si", 1.0, 0.5, 0.3955], ["Si", 0.1667, 0.8333, 0.3955], ["Si", 0.0, 0.0, 0.3955], ["Si", 0.1667, 0.3333, 0.3955], ["Si", 0.3333, 0.6667, 0.3955], ["Si", 0.3333, 0.1667, 0.3955], ["Si", 0.5, 0.5, 0.3955], ["Si", 0.6667, 0.8333, 0.3955], ["Si", 0.5, 1.0, 0.3955], ["Si", 0.6667, 0.3333, 0.3955], ["Si", 0.8333, 0.6667, 0.3955], ["Si", 0.8333, 0.1667, 0.3955], ["C", 0.1667, 0.6667, 0.3811], ["C", 0.3333, 0.0, 0.3811], ["C", 0.1667, 0.1667, 0.3811], ["C", 0.3333, 0.5, 0.3811], ["C", 0.5, 0.8333, 0.3811], ["C", 0.5, 0.3333, 0.3811], ["C", 0.6667, 0.6667, 0.3811], ["C", 0.8333, 0.0, 0.3811], ["C", 0.6667, 0.1667, 0.3811], ["C", 0.8333, 0.5, 0.3811], ["C", 0.0, 0.8333, 0.3811], ["C", 0.0, 0.3333, 0.3811], ["H", 0.1667, 0.6667, 0.3567], ["H", 0.3333, 0.0, 0.3567], ["H", 0.1667, 0.1667, 0.3567], ["H", 0.3333, 0.5, 0.3567], ["H", 0.5, 0.8333, 0.3567], ["H", 0.5, 0.3333, 0.3567], ["H", 0.6667, 0.6667, 0.3567], ["H", 0.8333, 0.0, 0.3567], ["H", 0.6667, 0.1667, 0.3567], ["H", 0.8333, 0.5, 0.3567], ["H", 0.0, 0.8333, 0.3567], ["H", 0.0, 0.3333, 0.3567], ["Si", 0.0015, 0.4995, 0.0012], ["Si", 0.1653, 0.8315, 0.9995], ["Si", 0.0052, 0.0057, 0.0005], ["Si", 0.1698, 0.3335, 0.9987], ["Si", 0.3321, 0.6694, 0.9997], ["Si", 0.3351, 0.1677, 0.9992], ["Si", 0.5038, 0.502, 0.9994], ["Si", 0.6654, 0.8346, 0.0005], ["Si", 0.5008, 0.0031, 0.0003], ["Si", 0.6662, 0.336, 0.9992], ["Si", 0.8356, 0.6725, 0.0003], ["Si", 0.8338, 0.1681, 0.0011], ["C", 0.1666, 0.6666, 0.0148], ["C", 0.333, 1.0, 0.0136], ["C", 0.171, 0.1697, 0.0145], ["C", 0.3355, 0.503, 0.0127], ["C", 0.4994, 0.8354, 0.0141], ["C", 0.5005, 0.3342, 0.0141], ["C", 0.6675, 0.6696, 0.0145], ["C", 0.8339, 0.0005, 0.0142], ["C", 0.6668, 0.1697, 0.0141], ["C", 0.8339, 0.502, 0.0135], ["C", 0.0023, 0.837, 0.0142], ["C", 0.0024, 0.3334, 0.0144], ["Si", 0.1667, 0.6665, 0.0576], ["Si", 0.3329, 0.9999, 0.057], ["Si", 0.1678, 0.1673, 0.0573], ["Si", 0.3335, 0.5004, 0.0567], ["Si", 0.4996, 0.8334, 0.0574], ["Si", 0.4999, 0.3332, 0.0571], ["Si", 0.6667, 0.6672, 0.0574], ["Si", 0.8334, 0.9997, 0.0574], ["Si", 0.6663, 0.1674, 0.0574], ["Si", 0.8329, 0.5, 0.0571], ["Si", 0.0005, 0.834, 0.0573], ["Si", 0.0008, 0.3332, 0.0574], ["C", 0.1667, 0.5, 0.0717], ["C", 0.3333, 0.8333, 0.0717], ["C", 0.1667, 1.0, 0.0717], ["C", 0.3333, 0.3333, 0.0717], ["C", 0.5, 0.6667, 0.0717], ["C", 0.5, 0.1667, 0.0717], ["C", 0.6667, 0.5, 0.0717], ["C", 0.8333, 0.8333, 0.0717], ["C", 0.6667, 1.0, 0.0717], ["C", 0.8333, 0.3333, 0.0717], ["C", 0.0, 0.6667, 0.0717], ["C", 0.0, 0.1667, 0.0717], ["Si", 0.1667, 0.5, 0.1149], ["Si", 0.3333, 0.8333, 0.1149], ["Si", 0.1667, 1.0, 0.1149], ["Si", 0.3333, 0.3333, 0.1149], ["Si", 0.5, 0.6667, 0.1149], ["Si", 0.5, 0.1667, 0.1149], ["Si", 0.6667, 0.5, 0.1149], ["Si", 0.8333, 0.8333, 0.1149], ["Si", 0.6667, 1.0, 0.1149], ["Si", 0.8333, 0.3333, 0.1149], ["Si", 0.0, 0.6667, 0.1149], ["Si", 0.0, 0.1667, 0.1149], ["C", 0.1667, 0.6667, 0.1293], ["C", 0.3333, 0.0, 0.1293], ["C", 0.1667, 0.1667, 0.1293], ["C", 0.3333, 0.5, 0.1293], ["C", 0.5, 0.8333, 0.1293], ["C", 0.5, 0.3333, 0.1293], ["C", 0.6667, 0.6667, 0.1293], ["C", 0.8333, 0.0, 0.1293], ["C", 0.6667, 0.1667, 0.1293], ["C", 0.8333, 0.5, 0.1293], ["C", 0.0, 0.8333, 0.1293], ["C", 0.0, 0.3333, 0.1293], ["Si", 0.1667, 0.6667, 0.1724], ["Si", 0.3333, 0.0, 0.1724], ["Si", 0.1667, 0.1667, 0.1724], ["Si", 0.3333, 0.5, 0.1724], ["Si", 0.5, 0.8333, 0.1724], ["Si", 0.5, 0.3333, 0.1724], ["Si", 0.6667, 0.6667, 0.1724], ["Si", 0.8333, 0.0, 0.1724], ["Si", 0.6667, 0.1667, 0.1724], ["Si", 0.8333, 0.5, 0.1724], ["Si", 0.0, 0.8333, 0.1724], ["Si", 0.0, 0.3333, 0.1724], ["C", 1.0, 0.5, 0.1866], ["C", 0.1667, 0.8333, 0.1866], ["C", 0.0, 0.0, 0.1866], ["C", 0.1667, 0.3333, 0.1866], ["C", 0.3333, 0.6667, 0.1866], ["C", 0.3333, 0.1667, 0.1866], ["C", 0.5, 0.5, 0.1866], ["C", 0.6667, 0.8333, 0.1866], ["C", 0.5, 1.0, 0.1866], ["C", 0.6667, 0.3333, 0.1866], ["C", 0.8333, 0.6667, 0.1866], ["C", 0.8333, 0.1667, 0.1866], ["Si", 1.0, 0.5, 0.2298], ["Si", 0.1667, 0.8333, 0.2298], ["Si", 0.0, 0.0, 0.2298], ["Si", 0.1667, 0.3333, 0.2298], ["Si", 0.3333, 0.6667, 0.2298], ["Si", 0.3333, 0.1667, 0.2298], ["Si", 0.5, 0.5, 0.2298], ["Si", 0.6667, 0.8333, 0.2298], ["Si", 0.5, 1.0, 0.2298], ["Si", 0.6667, 0.3333, 0.2298], ["Si", 0.8333, 0.6667, 0.2298], ["Si", 0.8333, 0.1667, 0.2298], ["C", 0.1667, 0.6667, 0.2442], ["C", 0.3333, 0.0, 0.2442], ["C", 0.1667, 0.1667, 0.2442], ["C", 0.3333, 0.5, 0.2442], ["C", 0.5, 0.8333, 0.2442], ["C", 0.5, 0.3333, 0.2442], ["C", 0.6667, 0.6667, 0.2442], ["C", 0.8333, 0.0, 0.2442], ["C", 0.6667, 0.1667, 0.2442], ["C", 0.8333, 0.5, 0.2442], ["C", 0.0, 0.8333, 0.2442], ["C", 0.0, 0.3333, 0.2442], ["H", 0.1667, 0.6667, 0.2686], ["H", 0.3333, 0.0, 0.2686], ["H", 0.1667, 0.1667, 0.2686], ["H", 0.3333, 0.5, 0.2686], ["H", 0.5, 0.8333, 0.2686], ["H", 0.5, 0.3333, 0.2686], ["H", 0.6667, 0.6667, 0.2686], ["H", 0.8333, 0.0, 0.2686], ["H", 0.6667, 0.1667, 0.2686], ["H", 0.8333, 0.5, 0.2686], ["H", 0.0, 0.8333, 0.2686], ["H", 0.0, 0.3333, 0.2686], ["O", 0.467, 0.2838, 0.7181], ["O", 0.3302, 0.6885, 0.9615], ["O", 0.5831, 0.8436, 0.7184], ["Hf", 0.6671, 0.7673, 0.7522], ["O", 0.2415, 0.3555, 0.8931], ["O", 0.814, 0.6439, 0.6621], ["O", 0.2846, 0.8565, 0.7191], ["O", 0.1583, 0.8115, 0.9626], ["O", 0.8707, 0.9143, 0.7292], ["O", 0.8983, 0.4801, 0.7934], ["In", 0.2645, 0.1827, 0.7954], ["Hf", 0.8876, 0.807, 0.6932], ["O", 0.0965, 0.4987, 0.7203], ["O", 0.1328, 0.2647, 0.7308], ["In", 0.9005, 0.5922, 0.7554], ["O", 0.5574, 0.7016, 0.7934], ["Hf", 0.5736, 0.2398, 0.7517], ["Hf", 0.4863, 0.6589, 0.6914], ["O", 0.3349, 0.1677, 0.6625], ["O", 0.2624, 0.7092, 0.8459], ["O", 0.7854, 0.6887, 0.7739], ["O", 0.9853, 0.7182, 0.7161], ["Hf", 0.0072, 0.8562, 0.876], ["O", 0.804, 0.6966, 0.8963], ["In", 0.1356, 0.6715, 0.6917], ["Hf", 0.8873, 0.2994, 0.8126], ["O", 0.6741, 0.6497, 0.7115], ["O", 0.4113, 0.5388, 0.8502], ["O", 0.5781, 0.842, 0.8495], ["Hf", 0.1342, 0.6627, 0.9317], ["O", 0.0085, 0.4941, 0.9636], ["O", 0.3923, 0.2745, 0.8362], ["Hf", 0.4994, 0.5065, 0.8095], ["O", 0.4515, 0.9863, 0.9063], ["O", 0.3282, 0.7123, 0.9031], ["In", 0.0097, 0.3188, 0.6906], ["O", 0.5584, 0.3716, 0.7871], ["O", 0.5002, 0.0344, 0.844], ["Hf", 0.2092, 0.4605, 0.7539], ["O", 0.7992, 0.1052, 0.8341], ["Hf", 0.4896, 0.8426, 0.9336], ["O", 0.5354, 0.5762, 0.9043], ["In", 0.0915, 0.6296, 0.8156], ["O", 0.135, 0.7953, 0.8992], ["In", 0.6815, 0.0672, 0.8742], ["O", 0.7532, 0.3284, 0.848], ["Hf", 0.28, 0.8569, 0.764], ["O", 0.3395, 0.1853, 0.9045], ["O", 0.1758, 0.8434, 0.6627], ["In", 0.366, 0.0405, 0.6909], ["O", 0.8718, 0.5121, 0.9158], ["O", 0.706, 0.2012, 0.9103], ["Hf", 0.8991, 0.3267, 0.9305], ["O", 0.5251, 0.5053, 0.9627], ["O", 0.7391, 0.4194, 0.7303], ["Hf", 0.7996, 0.5039, 0.8722], ["O", 0.7629, 0.9578, 0.7771], ["O", 0.5096, 0.0016, 0.6623], ["O", 0.8269, 0.1618, 0.6618], ["O", 0.4041, 0.5737, 0.7318], ["O", 0.0533, 0.0527, 0.7858], ["Hf", 0.6862, 0.5472, 0.9337], ["Hf", 0.6176, 0.9419, 0.8089], ["Hf", 0.4301, 0.3781, 0.879], ["O", 0.3078, 0.3961, 0.7882], ["O", 0.0836, 0.7909, 0.7858], ["O", 0.0011, 0.4936, 0.6628], ["O", 0.0799, 0.4777, 0.9057], ["O", 0.0646, 0.4287, 0.8399], ["O", 0.6755, 0.1812, 0.789], ["O", 0.1759, 0.326, 0.9617], ["Hf", 0.5002, 0.1758, 0.9299], ["O", 0.1671, 0.3344, 0.6628], ["Hf", 0.6448, 0.719, 0.8701], ["O", 0.2066, 0.6355, 0.7739], ["Hf", 0.3143, 0.8863, 0.8691], ["O", 0.9812, 0.9696, 0.6636], ["O", 0.5047, 0.5069, 0.664], ["Hf", 0.2226, 0.5219, 0.872], ["O", 0.5034, 0.0071, 0.962], ["O", 0.8324, 0.6788, 0.9632], ["O", 0.3352, 0.6679, 0.6645], ["O", 0.8482, 0.8452, 0.8458], ["Hf", 0.6237, 0.4382, 0.6942], ["Hf", 0.6699, 0.0283, 0.6941], ["O", 0.8311, 0.168, 0.964], ["O", 0.0261, 0.9994, 0.9058], ["Hf", 0.9563, 0.1158, 0.7515], ["In", 0.8462, 0.9876, 0.9353], ["O", 0.0061, 0.2938, 0.7784], ["O", 0.6598, 0.8347, 0.664], ["O", 0.6696, 0.8939, 0.9042], ["O", 0.8417, 0.1612, 0.7201], ["O", 0.9589, 0.6579, 0.8491], ["O", 0.017, 0.0254, 0.9633], ["O", 0.6549, 0.8423, 0.9623], ["O", 0.3617, 0.0844, 0.7718], ["O", 0.6388, 0.5313, 0.8488], ["In", 0.9339, 0.8464, 0.8038], ["In", 0.5598, 0.2306, 0.8227], ["O", 0.1853, 0.949, 0.849], ["O", 0.9702, 0.1956, 0.9148], ["O", 0.661, 0.337, 0.9606], ["O", 0.5987, 0.3718, 0.9017], ["O", 0.3417, 0.1672, 0.9614], ["Hf", 0.1659, 0.1931, 0.9274], ["O", 0.5578, 0.0957, 0.7194], ["O", 0.4565, 0.8936, 0.7823], ["O", 0.6607, 0.3319, 0.6624]]}, "definitions": "The barrier for holes is the channel's valence edge less the insulator's, and that for electrons is the insulator's conduction edge less the channel's. By our own rule, the glass's valence edge passes over one filled level for every 20 anions, which in oxides usually puts it 0.2 to 0.7 eV under the highest, and with nitrogen can put it further. Its conduction edge passes over up to as many empty levels that are spread over fewer than ten atoms.", "run_times": ["r²SCAN and HSE06 on the channel's crystal (8 atoms): 8 s on 16 vCPUs (Intel Xeon).", "melt, quench and vibrations of the glass with PET-MAD, 6 runs (114 atoms): 968 to 2,428 s each on 4 vCPUs (AMD EPYC, Intel Xeon).", "r²SCAN relaxation of the glass in the DFT code, 6 runs (114 atoms): 215 to 693 s each on 16 vCPUs (AMD EPYC, Intel Xeon).", "levels of the glass in the DFT code, once with HSE06 and twice with dielectric-dependent PBE0, 6 runs (114 atoms): 600 to 2,078 s each on 16 vCPUs (AMD EPYC, Intel Xeon).", "melt and quench of the insulator on the channel with PET-MAD, 10 runs (277 atoms): 1,181 to 1,720 s each on 16 vCPUs (AMD EPYC).", "r²SCAN relaxation of the stack in the DFT code, 10 runs (373 atoms): 213 to 654 s each on 16 vCPUs (AMD EPYC, Intel Xeon)."]}